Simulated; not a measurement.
{"fragment": "Al(acac)(CH3)", "formula": "AlC6H10O2", "abbreviations": {"acac": "acetylacetonate, C5H7O2"}, "face": "Ni₂Al₃(10-11)", "about": "Part of a network of reactions for the thermal atomic layer deposition of Ni2Al3 on itself. The slab was cut from the crystal at rev-vdW-DF2's lattice (a = 4.023, c = 4.895 Å), and is 8.5 Å thick, with its lowest 56% of atoms held and Al outermost. In rev-vdW-DF2 it had the lowest surface energy of 27 endings of 9 low-index faces that aren't polar, each in its smallest cell, at chemical potentials midway between those of the film's equilibria with its two neighbouring solids. In rev-vdW-DF2's tests of this slab with Cl, CO and an adatom, a finer k-mesh than the energies' moved an energy of adsorption by up to 0.01 eV (0.9%), a wider cell (where the site was the same) by 0.01 eV (0.9%), and more held layers by 0.04 eV (2.9%), where the percentages are of those energies' mean size.", "method": "Plane-wave PAW DFT. rev-vdW-DF2 made the structures and vibrations, from starts that learned potentials proposed, and r²SCAN+rVV10, optB88-vdW and RPBE are single points on those structures. optB88-vdW is close kin to rev-vdW-DF2, so their agreement shows little, and RPBE has no dispersion, so it binds large fragments too weakly. A star marks what is adsorbed. Each fragment is alone in its cell on a clean face, where a film that grows is crowded and rough. Energies are electronic, with no zero-point energy unless they say so. The slab is Al60Ni30, with its lowest 50 atoms held, in a cell of 1.21 nm² by 27.5 Å, with a dipole correction. Its k-mesh is 2×2 shifted for structures and 3×3 for energies, which are extrapolated from a Gaussian smearing of 0.2 eV. Each energy had a search for lower electronic states. rev-vdW-DF2's also tested for a magnet, and the other methods have spin only where it found one. Free molecules and solids were relaxed in rev-vdW-DF2 too, in cells and meshes of their own, and each method has one cutoff for them and the slab. Atoms count as bonded within 1.22 times the sum of their covalent radii plus 0.1 Å, and hollows of different stacking aren't told apart. Wavenumbers are with the slab held still, so by the reduced mass the stretch of a bond to one of its atoms is too low, by up to about half where that atom is much the lighter.", "search": "The learned potential PET-MAD relaxed 112 starts, which were made by docking it at random sites. It then tried 96 changes to the lowest. Another learned potential relaxed 144 more starts. DFT relaxed 5 of the proposed structures.", "known_errors": ["Against 9 binding energies of H, O and small molecules on Ru, Rh and Ir, derived from measurements, the mean absolute error was 0.33 eV (29% of the mean size) in rev-vdW-DF2, 0.49 (43%) in r²SCAN+rVV10, 0.33 (29%) in optB88-vdW and 0.29 (25%) in RPBE. In rev-vdW-DF2, all of them were too strong. RPBE's error is mostly that of NH₃ and two alkanes, which it binds too weakly or not at all. In rev-vdW-DF2, 7 differences between them of over 0.2 eV (0.61 on average) were 25% off, and 100% had the right sign. So rev-vdW-DF2 missed our pass mark (0.2 eV and 25%, with differences under 50% off and 85% right in sign). Trends between faces are barely tested. No measured case had a halogen, a precursor or a large ligand, or was on Mo or a compound.", "In all 26 whole reactions that were checked against tabulated enthalpies (of metal halides, carbonyls and RuO₄), all four methods put the way from the gaseous precursor to the film too far uphill, by a mean 1.6 to 1.9 eV a molecule (47% to 57% of the mean size). Their spread doesn't show this error, and how it's shared among the steps is unknown.", "A random 75 early fragments were searched again, about three times as hard and from another seed. In rev-vdW-DF2 that found a state over 0.1 eV lower (3% of a mean formation energy) in 6 of them, by at most 0.8 eV. The larger ones among them had had about 50 to 65 starts on PET-MAD, where later ones have 112."], "first_starts_that_became_something_else_on_PET-MAD": {"Al(acac)* + CH3*": 3, "Al(cyclo[C(CH3)(O)C(CH3)(O)CH])(CH3)*": 2, "AlO(CH3CCHC(CH3)O)(CH3)*": 1}, "formation_energy_eV": {"reaction": "Al(solid) + 6 CH4(g) + 2 H2O(g) → Al(acac)(CH3)* + 9 H2(g)", "rev-vdW-DF2": 1.81, "r²SCAN+rVV10": 2.36, "optB88-vdW": 1.34, "RPBE": 4.3, "range": "2.96 eV, 121% of their mean size (1.02 eV without RPBE)", "signs": "agree"}, "in_rev-vdW-DF2": {"bonded": "Al to 2 Al; O to 1 Al (×2); C to 1 Al", "bonds_to_the_slab_Å": {"Al1–Al(s)": [2.73, 2.82], "O11–Al(s)": [1.9], "C14–Al(s)": [2.14], "O19–Al(s)": [1.87]}, "own_bonds_Å": {"Al1–C2": 1.96, "C6–C10": 1.49, "Al1–O11": 1.92, "C10–O11": 1.42, "C10–C12": 1.35, "C12–C14": 1.48, "C14–C15": 1.52, "Al1–O19": 1.86, "C14–O19": 1.49}, "bader_charge_e": -1.53, "bader_charges_e": {"Al1": 1.77, "C2": -0.71, "C6": 0.04, "C10": 0.36, "O11": -1.44, "C12": -0.05, "C14": -0.11, "C15": 0.03, "O19": -1.43}, "work_function_eV": {"clean": 3.87, "with_it": 3.69}, "largest_move_of_a_slab_atom_Å": 0.45, "poses_and_their_eV_above_it_on_the_structures_mesh": [["Al to 2 Al; O to 1 Al (×2); C to 1 Al", 0.0], ["C to 1 Al (×2); O to 1 Al (×2)", 0.06], ["Al to 3 Al; C to 1 Al; O to 1 Al (×2)", 0.11], ["Al to 3 Al; O to 1 Al (×2); C to 1 Al", 0.14], ["Al to 4 Al and 1 Ni; O to 1 Al (×2); C to 1 Al", 0.22]], "structure_Å": "Al1 0.00 0.00 2.34; C2 0.41 0.14 4.25; H3 1.37 -0.34 4.49; H4 -0.37 -0.33 4.87; H5 0.48 1.19 4.56; C6 -1.53 -3.37 3.53; H7 -2.45 -3.63 4.08; H8 -1.27 -4.22 2.87; H9 -0.71 -3.25 4.25; C10 -1.71 -2.13 2.73; O11 -0.56 -1.79 1.97; C12 -2.79 -1.31 2.77; H13 -3.63 -1.66 3.39; C14 -2.99 0.00 2.13; C15 -3.68 0.99 3.07; H16 -4.67 0.60 3.37; H17 -3.08 1.15 3.98; H18 -3.82 1.96 2.58; O19 -1.67 0.60 1.77; Al(s) 1.35 1.11 0.24; Al(s) -1.30 0.74 -0.06; Al(s) -0.71 -2.29 0.14; Al(s) -4.01 -0.22 0.25"}, "run_times": ["a search for a fragment's poses with the learned potential PET-MAD (109 atoms): 1,089 s on 16 vCPUs (AMD EPYC).", "relaxations with a learned potential, and not DFT (109 atoms): 23 s on one shared H100.", "rev-vdW-DF2 relaxation of a slab, 6 runs (90 to 109 atoms): 31 to 665 s each on 16 vCPUs (AMD EPYC, Intel Xeon).", "rev-vdW-DF2 single point on a slab, with a search for lower electronic states, 4 runs (90 to 109 atoms): 22 to 587 s each on 16 vCPUs (AMD EPYC, Intel Xeon).", "r²SCAN+rVV10 single point on a slab, with a search for lower electronic states, 2 runs (90 to 109 atoms): 197 to 209 s each on 16 vCPUs (AMD EPYC, Intel Xeon).", "optB88-vdW single point on a slab, with a search for lower electronic states, 2 runs (90 to 109 atoms): 104 to 123 s each on 16 vCPUs (Intel Xeon).", "RPBE single point on a slab, with a search for lower electronic states, 2 runs (90 to 109 atoms): 60 to 205 s each on 16 vCPUs (AMD EPYC, Intel Xeon).", "rev-vdW-DF2 force constants of an adsorbate by finite differences in the DFT code, 4 runs (109 atoms): 444 to 614 s each on 16 vCPUs (AMD EPYC)."]}